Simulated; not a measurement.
{"formula": "LiIn(CN2)2", "space_group": "Pbcn", "property": "dielectric response", "method": {"name": "r²SCAN perturbation theory, at 0 K", "program": "dft", "known_error": "In our tests against measurements, in r²SCAN, electronic permittivities of main-group and closed-shell compounds were typically 4% too high (65 crystals), and static ones under 20 were 4% off (85, mostly measured at room temperature)."}, "notes": ["The indices and the reflectance, at normal incidence, hold well below the gap and above the vibrations, and the polarisability is by Clausius and Mossotti's relation. A single permittivity is a mean over directions, and the single index and the reflectance follow from the mean electronic permittivity. The principal indices are listed lowest first, and the birefringence is their spread.", "Tensors have x along a and y in the plane of a and b, and a Born tensor is that of the atom at its site's listed position, with a row for each direction of the field. An element's sites are numbered in the structure's order.", "The listed frequencies are harmonic, at Γ and transverse, with each degenerate set given once. Stability away from Γ wasn't calculated.", "The remaining notes are on the crystal's structure and ground state.", "The gap in r²SCAN is typically 20 to 30% too narrow, by our tests."], "caution": "Some of these results are doubtful; see the notes after them.", "structure": {"cell": {"a": 9.567, "b": 6.756, "c": 5.866}, "sites": [["Li", "4c", 0, 0.1135, 0.25], ["In", "4c", 0, 0.6326, 0.25], ["C", "8d", 0.2505, 0.122, 0.5833], ["N", "8d", 0.1241, 0.1286, 0.5905], ["N", "8d", 0.1204, 0.3879, 0.075]], "relaxed_in": "r²SCAN", "starting_structure": "a calculated one from the Materials Project"}, "values": {"static_permittivity": 13.2, "electronic_permittivity": 3.71, "ionic_permittivity": 9.49, "refractive_index": 1.93, "principal_refractive_indices": [1.719, 1.722, 2.284], "birefringence": 0.565, "reflectance_below_the_gap": 0.1, "electronic_polarisability_Å3_per_formula_unit": 10.7, "static_permittivity_tensor": [[19.2, 0, 0], [0, 9.36, 0], [0, 0, 11.0]], "electronic_permittivity_tensor": [[5.22, 0, 0], [0, 2.96, 0], [0, 0, 2.97]], "born_charges_e": [{"site": "Li", "mean": 1.28, "tensor": [[1.61, 0, 0.05], [0, 1.11, 0], [-0.01, 0, 1.1]]}, {"site": "In", "mean": 3.86, "tensor": [[4.73, 0, -0.16], [0, 3.4, 0], [-0.03, 0, 3.45]]}, {"site": "C", "mean": 1.42, "tensor": [[4.36, -0.08, -0.09], [-1.03, -0.04, 0.06], [-0.64, 0.05, -0.07]]}, {"site": "N1", "mean": -1.88, "tensor": [[-3.65, 0.27, 0.2], [0.76, -1.08, -0.15], [0.45, -0.13, -0.9]]}, {"site": "N2", "mean": -2.1, "tensor": [[-3.87, 0.24, -0.17], [0.74, -1.14, -0.11], [-0.45, -0.13, -1.3]]}], "infrared_active_frequencies_cm-1": [41, 88, 130, 156, 165, 167, 175, 186, 206, 211, 233, 233, 244, 259, 282, 303, 316, 336, 341, 353, 377, 421, 657, 657, 671, 676, 688, 695, 1324, 1325, 1330, 2034, 2071, 2109], "permittivity_that_each_adds": [0.01, 0.18, 1.22, 1.14, 0.98, 0.04, 1.64, 0.68, 0.0, 0.06, 0.11, 0.92, 0.15, 0.41, 0.03, 0.03, 0.48, 0.66, 0.08, 0.2, 0.1, 0.0, 0.04, 0.02, 0.0, 0.03, 0.0, 0.0, 0.0, 0.01, 0.0, 0.01, 0.01, 0.25], "other_optical_frequencies_cm-1": [40, 101, 110, 118, 123, 131, 142, 147, 153, 162, 172, 172, 173, 182, 191, 210, 215, 218, 229, 247, 252, 263, 264, 268, 273, 295, 301, 309, 309, 334, 346, 357, 363, 365, 366, 389, 396, 411, 425, 657, 657, 670, 671, 672, 675, 689, 689, 692, 697, 1329, 1330, 1334, 1336, 1343, 2034, 2045, 2070, 2072, 2259], "highest_polar_longitudinal_frequency_cm-1": 2258}, "ground_state": {"method": "r²SCAN", "program": "dft", "energy_above_hull_meV_per_atom": 0, "magnetic_order": "none"}, "notes_on_the_results": {"notes": ["The k-mesh may be coarse for the vibrations. It wasn't refined further, since a small error in their forces would change the static permittivity by under 4%.", "Of the 9.49 that the ions add to the mean permittivity, 1.64 comes from the vibration at 175 cm⁻¹ (kinetic energy 48% N, 23% In and 21% C), 1.22 from that at 130 cm⁻¹ (76% N and 15% C) and 1.14 from that at 156 cm⁻¹ (56% N, 26% In and 13% C). The lowest vibration that adds 0.1 or more is at 88 cm⁻¹ (55% N, 20% C and 17% In), and adds 0.18. The polar vibrations' mean frequency, weighted by what each adds and taken over inverse squares, is 179 cm⁻¹.", "The lowest optical vibration's kinetic energy is 63% In and 33% N, and the highest one's 69% C and 31% N.", "The structure's symmetry forbids piezoelectricity."]}, "run_times": {"this_property": ["r²SCAN DFPT Γ-point phonons, permittivity and Born charges with their ground state (32 atoms, 24 k-points, further k-points of its own for the field's response): 77 s on 16 vCPUs (Intel Xeon)."]}}